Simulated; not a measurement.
{"formula": "Ba2P2TeO9", "space_group": "P-1", "property": "point defect", "of": {"defect": "interstitial H"}, "method": {"name": "r²SCAN supercell at one k-point, searched from several starting structures in PBEsol, relaxed in VASP, given its energies by single points in our DFT code, corrected for its size, and set against HSE06's band edges", "program": "VASP 6.6.1 for the supercells' structures, with our DFT code for their energies, our DFT code for the band edges and the permittivity, and pydefect 0.10.1 for the correction", "known_error": "Hydrogen's levels were 0.07 eV from measured ones on average in eight semiconductors, though in wide gaps it came out deep where a shallow state is also seen; formation energies were 0.5 eV off for Schottky and Frenkel pairs, nearly all in halides, and a like calculation of neutral oxygen vacancies was 0.8 eV off. All those tests but the oxygen vacancies' had VASP's energies for the supercells, and not our DFT code's. The cells weren't relaxed again in our DFT code, which would usually change the energies only slightly."}, "notes": ["Charges from +1 to −1 were calculated, in a supercell of 84 atoms whose images lie 10.3 Å apart. There, at one mean-value k-point, away from Γ, VASP relaxed eleven defect structures with PBEsol, and then, with r²SCAN, the best at each charge that the defect held. A relaxation stops, often at its first step in the second functional, once it is predicted to gain under 4 meV more in the first or 8 meV in the second, and that gain is counted. One that runs out of steps may have up to 50 meV left. The size correction (after Kumagai and Oba) uses a static permittivity of 8.0 to 15.3 by axis.", "Only its likeliest places were calculated, so a lower one may have been missed. Only the nearest neighbours are listed, so longer bonds may be left out. HSE06 often makes so wide a gap too narrow, by a few tenths of an eV or, in the widest, by over 2 eV, so levels may lie further from one edge or both than is given, and one just inside the true gap may be missed. The edges' error also passes into the formation energies of charged states, and of those with a shallow or localised carrier.", "The remaining notes are on the crystal's structure and ground state.", "The gap in r²SCAN is typically 20 to 30% too narrow, by our tests."], "structure": {"cell": {"a": 6.955, "b": 7.407, "c": 8.934, "alpha": 76.84, "beta": 80.1, "gamma": 75.66}, "sites": [["Ba", "2i", 0.1027, 0.3834, 0.2434], ["Ba", "2i", 0.3673, 0.8052, 0.4173], ["P", "2i", 0.1381, 0.1213, 0.6463], ["P", "2i", 0.3775, 0.5193, 0.8172], ["Te", "2i", 0.3525, 0.8883, 0.9555], ["O", "2i", 0.0366, 0.7083, 0.3494], ["O", "2i", 0.0687, 0.9352, 0.6745], ["O", "2i", 0.199, 0.5261, 0.94], ["O", "2i", 0.2767, 0.1104, 0.7763], ["O", "2i", 0.2799, 0.149, 0.4942], ["O", "2i", 0.3302, 0.5211, 0.6568], ["O", "2i", 0.3792, 0.0726, 0.0998], ["O", "2i", 0.4476, 0.6544, 0.1439], ["O", "2i", 0.4688, 0.6999, 0.8051]], "relaxed_in": "r²SCAN", "starting_structure": "a calculated one from the Materials Project"}, "values": {"host_band_gap_eV": 5.16, "stable_charges": [1, -1], "transition_levels": [{"charges": "+1/-1", "above_valence_band_eV": 3.33, "below_conduction_band_eV": 1.83}], "formation_energy_with_fermi_level_at_valence_band_top_eV": {"+1": -1.8, "0": 2.11, "-1": 4.87}, "formation_energy_with_fermi_level_in_mid_gap_eV": 0.78, "growth_for_these_energies": {"favours_the_defect": "most", "chemical_potentials_from_elements_at_0_K_eV": {"H": -0.79}, "in_equilibrium_with": ["elemental Te", "solid TeO₂ from the Materials Project", "solid BaHPO₄ from the Materials Project"]}}, "ground_state": {"method": "r²SCAN", "program": "our DFT code", "energy_above_hull_meV_per_atom": 0, "magnetic_order": "none"}, "notes_on_the_results": {"notes": ["Aligned by the mean electrostatic potential, HSE06's valence-band top lies 0.75 eV below r²SCAN's, and its conduction-band bottom 0.31 eV above r²SCAN's, whose gap is 4.10 eV with the supercell's settings. These values leave out spin–orbit coupling, which narrows the ground state's gap by 0.03 eV. Unless it is said below, a deep level stays put while those edges move, so its depth changes by that edge's shift.", "The formation energies and levels are from single points in our DFT code with r²SCAN, at the same k-point, on the structures that VASP relaxed: the perfect cell's and the defect's at charges of +1, 0 and −1. The elements' energies are our DFT code's too, as the chemical potentials are. The structures, the spins and the orbitals that decide which states count are VASP's. So are r²SCAN's own gap and band edges above.", "The level (+1/−1) takes more than one electron at once (negative U), and there the charge 0 lies 0.58 eV higher.", "At a charge of +1, it has 1 O at 1.05 Å, and 2 O atoms have moved 0.6 to 0.8 Å off their sites. At a charge of −1, it has 1 Te at 1.71 Å.", "From H₂ gas at 1000 K and 1 bar, whatever else that would form, H⁺ costs −1.88 eV with the Fermi level at the valence-band top.", "H₂ and O₂ are taken as no richer than at 1000 K and 1 bar, and all else is at 0 K. Steam and hydrogen's other gaseous compounds are counted only as solids at 0 K, so in a crystal that hydrogen reduces easily the true formation energy is higher. With the Fermi level less than 1.80 eV above the valence-band top, or less than 0.30 eV below the conduction-band bottom, its energy is below zero, so it would form until it had pushed the Fermi level back."]}, "run_times": {"this_property": ["Our DFT code, r²SCAN single point (28 atoms, 24 k-points): 24 s on 4 vCPUs (AMD EPYC).", "Our DFT code, HSE06 single point with band energies (28 atoms, 18 k-points, bands at 3 k-points): 4.6 min on 16 vCPUs (AMD EPYC).", "Our DFT code, r²SCAN single point with band energies (28 atoms, 48 k-points, bands at 4 k-points): 13 s on 16 vCPUs (AMD EPYC).", "Our DFT code, r²SCAN DFPT Γ-point phonons, permittivity and Born charges with their ground state (28 atoms, 24 k-points, further k-points of its own for the field's response): 83 s on 16 vCPUs (AMD EPYC).", "pydefect, finite-size charge corrections, 11 runs: 2 to 3 s each on 4 vCPUs (AMD EPYC), summing to 26 s.", "Our DFT code, r²SCAN single point, 4 runs (1 k-point): from 27 s (84 atoms) to 5.1 min (85 atoms, spin-polarised) on 4 vCPUs (Intel Xeon), summing to 7.5 min.", "Its runs, timed or not, include those on the perfect crystal, and any on an element, but not those behind its hull of competing phases."]}}